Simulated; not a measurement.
{"formula": "La2Ni3CuSb4", "space_group": "P-4m2", "property": "optical response and colour of a metal", "method": {"name": "r²SCAN", "program": "dft", "known_error": "In our tests on 21 metals, its reflectance near 633 nm missed the measured one by 4 percentage points in the median, but by 19 to 28 in copper, TiN and AuAl₂, and in an earlier test by 38 in VN."}, "notes": ["The spectrum is that of independent particles, without local fields or spin–orbit coupling. The free electrons' damping isn't calculated, but taken as 0.1 eV. The transitions between bands are smeared by 0.1 eV, and their lifetimes, which would smooth peaks and dips, are left out.", "A reflectance is a flat surface's at normal incidence, and the colour is that of its mirror reflection in daylight. They and ε are means over polarisations. The film is free-standing and has that mean ε, and the sunlight is AM1.5G. The sphere is far smaller than the wavelength, and a value for a range is a mean over photon energy. The dip is the lowest clear local minimum from 390 to 750 nm, and its place is only rough.", "r²SCAN misplaces the f levels of La, so the transitions from or to them are unreliable.", "The lowest plasmon is taken as the first energy at which ε₁ rises through zero with an ε₂ under 2, or under 5 if that zero is sharp. The strongest peak of energy loss can lie far higher. Over 8 eV ε₁ often grazes zero, so the plasmon can be many eV wide, and another zero could have counted. Its energy hasn't been tested against measurement."], "values": {"unscreened_plasma_energy_of_free_electrons_eV": 3.3, "least_unscreened_plasma_energy_over_polarisations_eV": 2.88, "polarisation_of_plasmon_and_onset": "across c", "lowest_plasmon_eV": 14.68, "interband_onset_eV": null, "reflectance_percent": {"450 nm": 46, "550 nm": 49, "633 nm": 51, "650 nm": 51}, "permittivity_at_633_nm": {"ε1": 2.3, "ε2": 19}, "dip_in_reflectance": {"wavelength_nm": 390, "reflectance_percent": 42}, "interband_ε2": {"0.5 eV": 68, "0.75 eV": 44, "1 eV": 22, "1.25 eV": 16, "1.5 eV": 18, "2 eV": 18, "3 eV": 12, "5 eV": 8.5}, "colour_CIELAB": {"L*": 76, "a*": 1, "b*": 4, "C*": 4}, "sunlight_absorbed_by_an_opaque_piece_percent": 47, "daylight_through_a_10_nm_film_percent": 27, "width_of_hyperbolic_range_eV": 0.0, "absorption_of_a_small_sphere_in_water_um2_per_um3": {"400 to 700 nm": 16, "700 to 1350 nm": 6.8}, "mean_interband_ε2_from_800_to_2500_nm": 30}, "structure": {"cell": {"a": 4.523, "c": 10.036}, "sites": [["La", "2g", 0, 0.5, 0.2413], ["Ni", "1a", 0, 0, 0], ["Ni", "2g", 0, 0.5, 0.6178], ["Cu", "1b", 0.5, 0.5, 0], ["Sb", "1c", 0.5, 0.5, 0.5], ["Sb", "1d", 0, 0, 0.5], ["Sb", "2g", 0, 0.5, 0.87]], "relaxed_in": "r²SCAN", "starting_structure": "a calculated one from the Alexandria database"}, "ground_state": {"method": "r²SCAN", "program": "dft", "energy_above_hull_meV_per_atom": 8, "magnetic_order": "none"}, "notes_on_the_results": {"notes": ["The free electrons' plasma energy is 3.30 eV (3.5 across c and 2.9 along c). The plasmon is given for light polarised across c, where the crystal conducts best. That polarisation's ε₁ first rises through zero at 1.32 eV, but with an ε₂ of 17 that is too damped to count as a plasmon. The lowest zero that is sharp, or has little loss, is the plasmon at 14.68 eV.", "Up to 8 eV, the mean ε₂ of the transitions between bands has a local peak of 9.8 at 5.3 eV. For light polarised across c, the ε₂ of the transitions between bands is already over 1 at 0.3 eV, the lowest energy that is looked at, so no onset is given. A clear window, in which it stays under 1 just above the plasmon, is looked for only where the plasmon lies under 5 eV.", "At 633 nm, by axis, ε is −0.69 + 20i across c and 8.1 + 16i along c. Depending on the polarisation, it reflects 54% across c and 45% along c, a contrast of 9 points.", "The absorption of a small sphere of it in water has no strong, clear peak between 0.5 and 5 eV, but rises to 50 μm² per μm³ by 5 eV. The sphere's plasmon needs ε₁ near −3.5 and a small ε₂.", "From 3.83 eV to 4.93 eV, ε₁ is negative for one polarisation and positive for another, and that is the widest of several such stretches. But to count as hyperbolic it has to be larger in size than ε₂ in both, and no such range is 0.05 eV wide. Within that stretch it comes nearest at 4.73 eV, where ε is −1.1 + 8.1i across c and 1.1 + 7.7i along c."]}, "run_times": {"this_property": ["r²SCAN single point with independent-particle optics (10 atoms, 294 k-points, 147-point k-mesh for the optics, 176 bands, k·p interpolation between the k-points): 2.2 min on 4 vCPUs (AMD EPYC)."]}}